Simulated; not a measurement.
{"formula": "YbAuIn", "space_group": "P-62m", "property": "Mössbauer parameters", "of": {"nucleus": "197Au"}, "method": {"name": "r²SCAN", "program": "dft", "known_error": "Those of linear gold(I) were 11 to 38% too small, and those of square-planar gold(III) up to 1.9 mm/s off, most of all where the measured one is near zero."}, "notes": ["Spin–orbit coupling is left out, which can move the gradients at and beside Yb, Au and In. In our tests it moved some heavy elements' by next to nothing, and Bi's in Bi₂Se₃ by over half.", "The line was fitted to shifts from −1.47 to +2.45 mm/s, so one outside that range may be further off.", "The remaining notes are on the crystal's structure and ground state.", "r²SCAN binds trivalent Yb too weakly, by about 0.6 eV for each Yb atom beyond its usual error, and divalent YbCl₂ by 0.4, in our tests against measurement. It also puts Yb's filled 4f levels too high, which narrows the gap of a compound of divalent Yb or closes it."], "caution": "Some of these results are doubtful; see the notes after them.", "values": {"sites": {"Au1": {"isomer_shift_mm_per_s": null, "quadrupole_splitting_mm_per_s": 0.78, "Vzz_1e21_V_per_m2": 7.31, "asymmetry": 0, "Vzz_axis": "along c"}, "Au2": {"isomer_shift_mm_per_s": null, "quadrupole_splitting_mm_per_s": 2.92, "Vzz_1e21_V_per_m2": 27.5, "asymmetry": 0, "Vzz_axis": "along c"}}}, "structure": {"cell": {"a": 7.733, "c": 3.998}, "sites": [["Yb", "3f", 0.4061, 0, 0], ["Au", "1a", 0, 0, 0], ["Au", "2d", "1/3", "2/3", 0.5], ["In", "3g", 0.7397, 0, 0.5]], "relaxed_in": "r²SCAN", "starting_structure": "a measured one from the Crystallography Open Database"}, "ground_state": {"method": "r²SCAN", "program": "dft", "energy_above_hull_meV_per_atom": 0, "magnetic_order": "none"}, "notes_on_the_results": {"notes": ["The parameters are for atoms at rest. Velocities are for the γ ray of 77.3 keV. The splitting has the sign of eQVzz, for the ground level's tabulated quadrupole moment Q of +547 mb (Stone, IAEA, INDC(NDS)-0833, 2021). A site's number counts its element's sites in the structure's order.", "At Au1 the isomer shift comes out as +4.68 mm/s.", "At Au1, a coarser mesh of k-points changes the quadrupole splitting by 0.08 mm/s.", "At Au2 the isomer shift comes out as +5.48 mm/s.", "By Löwdin's projections in the DFT code, Au1's d orbitals hold 9.57 electrons, and dxy + dx²−y² − (dxz + dyz)/2 − dz² is +0.02, with z along the axis of Vzz; Au2's d orbitals hold 9.59 electrons, and dxy + dx²−y² − (dxz + dyz)/2 − dz² is −0.01, with z along the axis of Vzz. These counts move charge from anions to cations, so they compare only between sites with like neighbours, and to about 0.03 electron. A positive imbalance makes Vzz more positive, but uneven p orbitals, which aren't counted, often outweigh it.", "The isomer shift is against a source in Pt, from the density at the nucleus by a straight line that is fitted to the measured shifts of 12 sites. It misses those by nearly a fifth of their range, so the shift isn't given as a value.", "The remaining notes are on the crystal's structure and ground state.", "Learned potentials relaxed some other structures of this formula and put them higher, and DFT didn't calculate them, so one may still be lower.", "Spin–orbit coupling takes the ground state's density of states at the Fermi level from 0.95 to 1.69 per eV per atom. So large a change may come from a sharp peak, and is then unreliable."]}, "run_times": {"this_property": ["r²SCAN single point with electric field gradients (9 atoms, 2,541 k-points): 2.1 min on 4 vCPUs (Intel Xeon).", "r²SCAN single point with electric field gradients on a coarser k-mesh as a check (9 atoms, 1,296 k-points): 70 s on 4 vCPUs (Intel Xeon).", "r²SCAN single point (9 atoms, 637 k-points): 75 s on 4 vCPUs (AMD EPYC).", "Together these used 18 vCPU-minutes."]}}